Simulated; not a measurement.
{"formula": "Mg2Rh5InB2", "space_group": "P4/mbm", "property": "orbital make-up of the electronic states", "method": {"name": "r²SCAN, with Löwdin's projections of the states", "program": "our DFT code", "known_error": "In our tests on 61 crystals, our DFT code and VASP agreed within 0.05 eV on a centre and 1 point on a share nine times in ten, but another choice of orbitals often changes a share by 10 to 60% of itself, and typically moves a centre by 0.1 eV, or by 0.3 for an early metal's d and 0.7 for a metal's p."}, "notes": ["Our DFT code projects the states on free atoms' orbitals, made orthogonal by Löwdin's method, and our own script averages over energy, so counts and shares are approximate.", "A shell's centre is the mean energy of the middle 80% of its filled states, over all its element's atoms, and its marks are the means around their 10% and 90% points. Its count includes its share of the bonds, so a formally empty shell has one too.", "Energies are from the Fermi level, and states are counted down to −12 eV, or −17 for In 5s, In 5p and B 2p. A shell may have gaps between its marks, so its centre is a mean and needn't be a level. Weight in a distant band can pull a mark far out, and the centre too.", "Densities of states are of both spins, and are converged to about 5%, except beside narrow peaks and in dips. Those at the Fermi level are averaged over about 0.1 eV, so beside a steep edge they take in its tail.", "The rest of the states lies in shells that aren't named, such as most elements' outer s, or in no orbital, as between the atoms. Most metals' empty p shells aren't projected on, so their neighbours' counts and shares take in part of that weight.", "These states are calculated without spin–orbit coupling, which would split In 5p."], "structure": {"cell": {"a": 9.555, "c": 2.954}, "sites": [["Mg", "4g", 0.177, 0.677, 0], ["Rh", "2c", 0, 0.5, 0.5], ["Rh", "8j", 0.0709, 0.2247, 0.5], ["In", "2a", 0, 0, 0], ["B", "4g", 0.3767, 0.8767, 0]], "relaxed_in": "r²SCAN", "starting_structure": "a calculated one from the Alexandria database"}, "values": {"filled_shells": {"Rh 4d": {"electrons_per_atom": 8.4, "centre_eV": -2.74, "lower_mark_eV": -5.4, "upper_mark_eV": -1.0}, "In 5s": {"electrons_per_atom": 1.1, "centre_eV": -6.62, "lower_mark_eV": -8.6, "upper_mark_eV": -3.4}, "In 5p": {"electrons_per_atom": 2.3, "centre_eV": -3.55, "lower_mark_eV": -6.9, "upper_mark_eV": -0.9}, "B 2p": {"electrons_per_atom": 2.4, "centre_eV": -4.56, "lower_mark_eV": -6.3, "upper_mark_eV": -1.5}}, "states_at_the_fermi_level_per_eV_per_atom": 0.27, "mean_states_per_eV_per_atom_in_ranges_from_the_fermi_level": {"−1.5 to 0 eV": 0.77, "−0.3 to 0 eV": 0.29, "0 to 0.3 eV": 0.25, "0 to 1.5 eV": 0.3}, "shares_at_the_fermi_level_percent": {"Rh 4d": 63, "B 2p": 11, "In 5p": 8, "In 5s": 1, "the rest": 17}, "states_at_the_fermi_level_per_eV_per_atom_of_its_element": {"Rh 4d": 0.34, "In 5s": 0.015, "In 5p": 0.22, "B 2p": 0.15}}, "ground_state": {"method": "r²SCAN", "program": "our DFT code", "energy_above_hull_meV_per_atom": 0, "magnetic_order": "none"}, "notes_on_the_results": {"notes": ["Within 1.5 eV of the Fermi level the density of states, per eV and atom and averaged over about 0.1 eV, is highest (1.56) at the lower end of that range. Within 1.5 eV of the Fermi level it is lowest (0.19) at +0.50 eV."]}, "run_times": {"this_property": ["Our DFT code, r²SCAN single point with density of states (20 atoms, 192 k-points, 1,078-point k-mesh for the density of states): 43 s on 16 vCPUs (AMD EPYC)."]}}